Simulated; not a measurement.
{"step": "AlCl* → Al* + Cl*", "face": "θ-CuAl₂(001)", "about": "Part of a network of reactions for the thermal atomic layer deposition of CuAl2 on itself. The slab was cut from the crystal at rev-vdW-DF2's lattice (a = 6.044, c = 4.870 Å), and is 7.1 Å thick, with its lowest 55% of atoms held and Al outermost. In rev-vdW-DF2 it had the lowest surface energy of 29 endings of 9 low-index faces that aren't polar, each in its smallest cell, at chemical potentials midway between those of the film's equilibria with its two neighbouring solids. In rev-vdW-DF2's tests of this slab with Cl, CO and an adatom, a finer k-mesh than the energies' moved an energy of adsorption by up to 0.07 eV (5.8%), a wider cell (where the site was the same) by 0.02 eV (1.8%), and more held layers by 0.10 eV (8.0%), where the percentages are of those energies' mean size. The film is taken to be this form of the crystal, though it may grow in another, or be amorphous.", "method": "Plane-wave PAW DFT in our DFT code. rev-vdW-DF2 made the structures and vibrations, from starts that learned potentials proposed, and r²SCAN+rVV10, optB88-vdW and RPBE are single points on those structures. optB88-vdW is close kin to rev-vdW-DF2, so their agreement shows little, and RPBE has no dispersion, so it binds large fragments too weakly. A star marks what is adsorbed. Each fragment is alone in its cell on a clean face, where a film that grows is crowded and rough. Energies are electronic, with no zero-point energy unless they say so. The slab is Al64Cu24, with its lowest 48 atoms held, in a cell of 1.46 nm² by 22.5 Å, with a dipole correction. Its k-mesh is 3×3 for structures and 3×3 for energies, which are extrapolated from a Gaussian smearing of 0.2 eV. Each energy had a search for lower electronic states. rev-vdW-DF2's also tested for a magnet, and the other methods have spin only where it found one. Wavenumbers are with the slab held still, so by the reduced mass the stretch of a bond to one of its atoms is too low, by up to about half where that atom is much the lighter. Reactants and products are each at their lowest found, and apart, from runs that aren't among those timed here. Free molecules and solids were relaxed in rev-vdW-DF2 too, in cells and meshes of their own, and each method has one cutoff for them and the slab. Atoms count as bonded within 1.22 times the sum of their covalent radii plus 0.1 Å, and hollows of different stacking aren't told apart.", "search": "The learned potential PET-MAD began 18 scans and 40 guesses with the bonds half made, and refined the lowest, which it also tried at 24 other places. Another learned potential climbed from 32 copies of the lowest tops. DFT tried 3 of the lowest paths, and a lower one may exist. Moves between sites and conformers are taken to be faster than the step. One calculator jumped between all these structures, which is the likely cause of any warning on its trajectory's energy.", "known_errors": ["Against 15 barriers of small molecules on Ru, Rh, Ir and NiAl, derived from measurements (three are those of functionals that match molecular beams, one of them RPBE), the mean absolute error was 0.41 eV (46% of the mean size) in rev-vdW-DF2, 0.50 (55%) in r²SCAN+rVV10, 0.35 (39%) in optB88-vdW and 0.16 (18%) in RPBE. On average rev-vdW-DF2 put the 7 from the gas 0.56 eV (77%) too low, the 5 splittings on the surface 0.29 eV (31%) too low and the 3 recombinations 0.28 eV (22%) too high. In rev-vdW-DF2, 29 differences between them of over 0.2 eV (0.87 on average) were 58% off, and 86% had the right sign. So rev-vdW-DF2 missed our pass mark (0.2 eV and 25%, with differences under 50% off and 85% right in sign). RPBE met it. Trends between faces are barely tested. No measured case had a halogen, a precursor or a large ligand, or was on Mo or a silicide.", "In all 26 whole reactions that were checked against tabulated enthalpies (of metal halides, carbonyls and RuO₄), all four methods put the way from the gaseous precursor to the film too far uphill, by a mean 1.6 to 1.9 eV a molecule (47% to 57% of the mean size). Their spread doesn't show this error, and how it's shared among the steps is unknown.", "A random 162 steps were searched again on PET-MAD alone, about three times as hard and from another seed. In rev-vdW-DF2 its top was over 0.1 eV lower (about 14% of a typical barrier) in 24, and that much higher in 11. Only 10 of the lower ones were converged saddles that lead to the products, and those were at most 0.5 eV lower.", "As a test of the program alone, VASP made r²SCAN+rVV10 single points on the same structures for 1099 steps of smaller fragments without spin. Its barriers differed from our DFT code's by a mean 0.004 eV (0.6% of their mean size), and by at most 0.03."], "outcome": "The top is a saddle that was converged on DFT's forces, with a negative curvature along its mode. DFT relaxations from its two sides gave the structures before and after it. Those could stop at 0.05 eV/Å, so either may be a shelf and no true minimum.", "top_above_the_reactants_eV": {"rev-vdW-DF2": 0.14, "r²SCAN+rVV10": 0.22, "optB88-vdW": 0.11, "RPBE": 0.1, "range": "0.12 eV, 84% of their mean size (0.11 eV without RPBE)"}, "top_above_the_free_molecule_eV": {"rev-vdW-DF2": -1.55, "r²SCAN+rVV10": -1.77, "optB88-vdW": -1.53, "RPBE": -1.23, "range": "0.54 eV, 36% of their mean size (0.24 eV without RPBE)", "signs": "agree"}, "reaction_energy_eV": {"rev-vdW-DF2": -0.26, "r²SCAN+rVV10": -0.25, "optB88-vdW": -0.29, "RPBE": -0.35, "range": "0.10 eV, 35% of their mean size (0.04 eV without RPBE)", "signs": "agree"}, "rates": {"about": "By transition-state theory, at kT/h over the highest in free energy of the top and the two sides, with no tunnelling, diffusion or count of equivalent paths. Where two fragments meet, a constant is per site, and is to be multiplied by both coverages. The adsorbate's atoms vibrate harmonically on a rigid slab, with imaginary modes and those under 50 cm⁻¹ raised to that, which understates the entropy of what is loosely bound.", "°C": [200, 300, 400], "forward": {"rev-vdW-DF2_zero_point_change_to_the_top_eV": 0.0, "rev-vdW-DF2_prefactor_over_the_top_at_300_°C_per_s": "2.2e+12", "log10_rate_constant_per_s": {"rev-vdW-DF2": [10.9, 11.1, 11.3], "r²SCAN+rVV10": [10.0, 10.4, 10.7], "optB88-vdW": [11.2, 11.4, 11.6], "RPBE": [11.4, 11.5, 11.7], "range": [1.4, 1.1, 1.0], "range_without_RPBE": [1.2, 1.0, 0.9]}}, "backward": {"rev-vdW-DF2_zero_point_change_to_the_top_eV": 0.0, "rev-vdW-DF2_prefactor_over_the_top_at_300_°C_per_s": "1.4e+12", "log10_rate_constant_per_s": {"rev-vdW-DF2": [8.0, 8.7, 9.2], "r²SCAN+rVV10": [7.1, 8.0, 8.6], "optB88-vdW": [7.9, 8.7, 9.2], "RPBE": [7.5, 8.3, 8.9], "range": [0.9, 0.7, 0.6], "range_without_RPBE": [0.9, 0.7, 0.6]}}, "from_the_gas": {"about": "Of an ideal gas that is trapped at every collision, and then either leaves or takes this step, on 15 sites a nm².", "collisions_per_site_and_s_at_10_Pa": [10000.0, 9300.0, 8600.0], "log10_chance_per_collision": {"rev-vdW-DF2": [0.0, 0.0, 0.0], "r²SCAN+rVV10": [0.0, 0.0, 0.0], "optB88-vdW": [0.0, 0.0, 0.0], "RPBE": [0.0, 0.0, 0.0], "range": [0.0, 0.0, 0.0], "range_without_RPBE": [0.0, 0.0, 0.0]}}}, "in_rev-vdW-DF2": {"apart": {"AlCl*": "Al to 4 Al and 1 Cu; Cl to 1 Al", "Al*": "Al to 4 Al and 1 Cu", "Cl*": "Cl to 1 Al"}, "along_the_path": {"before": {"eV_against_the_top_on_the_structures_mesh": -0.15, "parting_Al1–Cl2_Å": 2.41, "bonded": "Al to 4 Al and 1 Cu; Cl to 1 Al"}, "top": {"eV_against_the_top_on_the_structures_mesh": 0.0, "parting_Al1–Cl2_Å": 3.68, "bonded": "Al to 4 Al and 1 Cu; Cl to 1 Al"}, "after": {"eV_against_the_top_on_the_structures_mesh": -0.36, "parting_Al1–Cl2_Å": 4.99, "bonded": "Al to 4 Al and 1 Cu; Cl to 1 Al"}}, "at_the_top": {"bonds_to_the_slab_Å": {"Al1–Al(s)": [2.65, 2.67, 2.71, 2.82], "Al1–Cu(s)": [2.68], "Cl2–Al(s)": [2.25]}, "bader_charge_e": -0.71, "bader_charges_e": {"Al1": 0.12, "Cl2": -0.83}, "work_function_eV": {"clean": 4.06, "with_it": 4.49}, "d_band_centre_of_the_bonded_atoms_when_clean_eV": -3.8, "largest_move_of_a_slab_atom_Å": 0.52, "wavenumbers_cm-1": "37i 67 179 190 204 249", "structure_Å": "Al1 0.00 0.00 1.66; Cl2 -1.90 -3.05 2.44; Cu(s) -0.08 -0.21 -1.01; Al(s) 0.92 1.93 0.10; Al(s) 1.85 -1.32 0.26; Al(s) -2.14 0.76 0.19; Al(s) -1.20 -2.25 0.46"}}, "notes": ["No barrier was sought between the gas and its adsorbed state."], "run_times": ["a search for a fragment's poses with the learned potential PET-MAD (90 atoms): 141 s on 16 vCPUs (AMD EPYC).", "a search for a step's saddles with the learned potential PET-MAD (90 atoms): 722 s on 16 vCPUs (AMD EPYC).", "rev-vdW-DF2 search for a saddle and its ends in our DFT code, with the learned potential PET-MAD choosing the steps (90 atoms): 1,176 s on 16 vCPUs (AMD EPYC).", "rev-vdW-DF2 relaxation of a slab in our DFT code (88 atoms): 45 s on 16 vCPUs (AMD EPYC).", "rev-vdW-DF2 single point on a slab in our DFT code, with a search for lower electronic states, 3 runs (88 to 90 atoms): 23 to 250 s each on 16 vCPUs (AMD EPYC).", "r²SCAN+rVV10 single point on a slab in our DFT code, with a search for lower electronic states, 2 runs (88 to 90 atoms): 96 to 126 s each on 16 vCPUs (AMD EPYC).", "optB88-vdW single point on a slab in our DFT code, with a search for lower electronic states, 2 runs (88 to 90 atoms): 29 to 48 s each on 16 vCPUs (AMD EPYC).", "RPBE single point on a slab in our DFT code, with a search for lower electronic states, 2 runs (88 to 90 atoms): 28 to 49 s each on 16 vCPUs (AMD EPYC).", "searches for saddles and their ends with a learned potential, and not DFT (90 atoms): 9 s on one shared H100.", "rev-vdW-DF2 force constants of an adsorbate by finite differences in our DFT code (90 atoms): 282 s on 16 vCPUs (AMD EPYC)."]}